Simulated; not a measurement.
{"formula": "CsAl(SO4)2", "space_group": "P-3m1", "property": "lattice thermal conductivity", "of": {"temperature_K": 300}, "method": {"name": "harmonic phonons by finite displacements in r²SCAN", "program": "Our DFT code for the forces and phonopy 4.13 for the interpolation, with our own scripts for the force constants and sums", "known_error": "In our tests of r²SCAN, 11 of 136 crystals with a measured structure had an imaginary mode, and in 7 crystals whose lowest mode was at 20i to 73i cm⁻¹, VASP's lay within 9 cm⁻¹ of it."}, "notes": ["The remaining notes are on the crystal's structure and ground state.", "The gap in r²SCAN is typically 20 to 30% too narrow, by our tests."], "caution": "Some of these results are doubtful; see the notes after them.", "values": {"conductivity_W_per_m_K": null}, "structure": {"cell": {"a": 5.01, "c": 8.535}, "sites": [["Cs", "1a", 0, 0, 0], ["Al", "1b", 0, 0, 0.5], ["S", "2d", "1/3", "2/3", 0.3111], ["O", "2d", "1/3", "2/3", 0.1412], ["O", "6i", 0.1731, 0.8269, 0.3687]], "relaxed_in": "r²SCAN", "starting_structure": "a calculated one from the Materials Cloud three-dimensional crystals database, as copied in the data set Massive Atomic Diversity"}, "ground_state": {"method": "r²SCAN", "program": "our DFT code", "energy_above_hull_meV_per_atom": 31, "magnetic_order": "none"}, "notes_on_the_results": {"notes": ["No conductivity was calculated, since the Boltzmann equation needs every phonon to be real.", "There are imaginary modes at 4 of the 4 wavevectors that were calculated. The lowest calculated mode is 135i cm⁻¹ at A. It has 100% of its kinetic energy on O, and moves the atoms mostly perpendicular to c. O moves furthest. So the crystal would distort at 0 K, unless zero-point motion prevents it. Heat can make such a structure stable, which harmonic phonons can't show.", "The remaining notes are on the crystal's structure and ground state.", "The crystal lies 31 meV per atom above another structure of this formula, one from OQMD in space group P-3."]}, "run_times": {"this_property": ["Our DFT code, r²SCAN single point, 13 runs (12 atoms, 72 k-points): 10 to 20 s each on 4 vCPUs (AMD EPYC), summing to 3.9 min.", "Our DFT code, r²SCAN single point, 29 runs (24 atoms, 36 k-points): 7 to 13 s each on 16 vCPUs (AMD EPYC), summing to 4.7 min.", "Our DFT code, r²SCAN DFPT permittivity and Born charges with their ground state (12 atoms, 75 k-points, further k-points of its own for the field's response): 9 s on 16 vCPUs (AMD EPYC).", "phonopy, phonon spectrum and thermal properties from given force constants (12 atoms): 3 s on 4 vCPUs (AMD EPYC).", "phonopy, phonon density of states from given force constants (12 atoms): 3 s on 4 vCPUs (AMD EPYC).", "Together these used 94 vCPU-minutes."]}}